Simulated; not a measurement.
{"formula": "CdSe", "space_group": "P6_3mc", "property": "a dopant's or impurity's charge states, levels and formation energy", "of": {"defect": "Ce on Cd's site"}, "series": ["Guests on Cd's site in CdSe (P6_3mc)", "Ce on Cd's site in different crystals"], "results": {"r²SCAN+rVV10": {"method": {"name": "r²SCAN+rVV10 supercell at one k-point, searched from several starting structures in PBEsol, corrected for its size, and set against HSE06's band edges, with the energies of the states that are stable or nearly so from a larger supercell of 96 atoms at four k-points", "program": "VASP 6.6.1 for the supercells and the alignment of the band edges, and our DFT code for the host's permittivities, gap in HSE06 and competing phases, with our own scripts for the search, the relaxations and the size correction", "known_error": "Levels of a 4f shell weren't checked against measurement. In r²SCAN, Eu's lay 1.1 and 2.9 eV nearer the valence band, in two crystals, than an empirical model of spectra puts them. Formation energies were checked only for 8 interstitial 3d metals in Si, and were 0.43 eV (16%) from measured ones on average, and mostly too low.", "formation_energies": "They are VASP's, all lowered by 0.02 eV, which is our DFT code's difference from it on single points at a charge of +1, each with its own elements. That is because VASP's PAW files here are lighter."}, "values": {"host_band_gap_in_HSE06_eV": 1.58, "stable_charges": [1, 0], "further_charges_may_be_stable": true, "transition_levels": [{"charges": "+1/0", "above_valence_band_eV": null, "below_conduction_band_eV": null}], "formation_energy_with_fermi_level_at_valence_band_top_eV": {"+2": -3.41, "+1": -3.49, "0": null}, "formation_energy_with_fermi_level_in_mid_gap_eV": -2.7, "growth_for_these_energies": {"chemical_potentials_from_elements_at_0_K_eV": {"Ce": 0.0, "Cd": 0.0}}, "unpaired_electrons": {"+1": 1}}, "bader_charges": {"method": "Bader's partition of r²SCAN+rVV10's density in our DFT code, on VASP's structures and spins, in units of e. They are usually much smaller than formal charges.", "by_the_cell's_charge": {"+1": {"guest": 1.82, "atom_that_it_replaces": 0.82, "nearest_neighbours": [{"element": "Se", "count": 5, "mean_charge": -0.93, "in_the_perfect_crystal": -0.82}]}}}, "second_code": {"method": "Our DFT code repeated the stable states in r²SCAN+rVV10 as single points on VASP's structures and spins, with its own PAW files and its own energies of the elements. It then searched each for a lower electronic state, with the spin free and the atoms held. The structures, the band edges, any change in a larger supercell and any hydrogen-like estimate are taken from the first calculation, so those aren't checked.", "formation_energy_from_the_elements_in_mid_gap": {"VASP_eV": -2.68, "dft_eV": -2.7, "difference_as_percent": -0.6}, "search_by_charge": {"+1": "It found no state more than 0.05 eV lower."}}}, "HSE06": {"method": {"name": "HSE06 supercell at one k-point, with the atoms relaxed from where r²SCAN+rVV10 left them after a search in PBEsol, and corrected for its size, with r²SCAN+rVV10's changes of energy in a larger supercell of 96 atoms at four k-points", "program": "Our DFT code, after the semilocal runs in VASP 6.6.1, with our own scripts for the search, the relaxations and the size correction", "known_error": "Levels of a 4f shell weren't checked against measurement. In r²SCAN, Eu's lay 1.1 and 2.9 eV nearer the valence band, in two crystals, than an empirical model of spectra puts them."}, "values": {"host_band_gap_eV": 1.58, "stable_charges": [1, 0], "further_charges_may_be_stable": true, "transition_levels": [{"charges": "+1/0", "above_valence_band_eV": null, "below_conduction_band_eV": null}]}}, "DD-RSH-CAM": {"method": {"name": "DD-RSH-CAM supercell at one k-point, with the atoms relaxed from where r²SCAN+rVV10 left them after a search in PBEsol, and corrected for its size, with r²SCAN+rVV10's changes of energy in a larger supercell of 96 atoms at four k-points", "program": "Our DFT code, after the semilocal runs in VASP 6.6.1, with our own scripts for the search, the relaxations and the size correction", "known_error": "Levels of a 4f shell weren't checked against measurement. In r²SCAN, Eu's lay 1.1 and 2.9 eV nearer the valence band, in two crystals, than an empirical model of spectra puts them."}, "values": {"host_band_gap_eV": 2.1, "stable_charges": [1, 0], "further_charges_may_be_stable": true, "transition_levels": [{"charges": "+1/0", "above_valence_band_eV": null, "below_conduction_band_eV": null}]}}}, "formation_energy_from_the_elements_in_mid_gap": {"about": "The guest comes from its element at 0 K, and any atom that it replaces returns to its own, so no compound limits their chemical potentials. The Fermi level is in the middle of HSE06's gap, and each method has its own lowest charge there. The elements have r²SCAN's structures and magnetic orders in each method, but for weak moments and moves worth under 0.05 eV, and any change that r²SCAN found in a larger supercell is added in each. Unless it's noted otherwise, the r²SCAN and rev-vdW-DF2 values are VASP's, shifted by our DFT code's difference from it on single points in r²SCAN. The HSE06 value comes from the same code and supercells as its levels, with no dispersion forces. The rev-vdW-DF2 value comes from single points in VASP on r²SCAN's structures and spins, at each charge within 0.5 eV of the lowest in r²SCAN. HSE06's and rev-vdW-DF2's formation energies haven't been checked against measurements.", "r²SCAN+rVV10": {"program": "VASP, shifted towards our DFT code", "charge": 1, "energy_eV": -2.7}, "HSE06": {"no_value": "It isn't settled in this method."}, "rev-vdW-DF2": {"program": "VASP, shifted towards our DFT code", "charge": 1, "energy_eV": -2.03}, "agreement": {"on_the_sign": "they agree", "spread_eV": 0.67, "spread_as_percent_of_the_mean_size": 28}}, "explaining_quantities": {"about": "These are for the first supercell, and the charges that came out stable, except those whose energy is only an estimate. Each functional relaxes from the last one's structure, and stops once it's predicted to gain under 8 meV more (16 in r²SCAN, after its first step), so distances may be a few hundredths of an Å off its own minimum, or still the last one's. One k-point can split bonds that should be equal, by as much as 6% for a soft centre in a narrow gap, and so a splitting of that size doesn't show a real distortion. A guest's move off its site may be false too. Orbitals are Kohn–Sham ones at the supercell's one k-point, which misses the band edges, and count from that functional's own valence-band top with no correction for the cell's charge, so they aren't transition levels. The nearest atoms needn't all be bonded.", "host_band_edges_on_r²SCAN+rVV10's_structure_with_the_mean_potentials_aligned": {"r²SCAN+rVV10": {"valence_band_top_eV": 0.0, "conduction_band_bottom_eV": 1.07}, "HSE06": {"valence_band_top_eV": -0.29, "conduction_band_bottom_eV": 1.3}}, "host_static_permittivity_in_r²SCAN_principal_values": [9.4, 9.4, 9.9], "r²SCAN+rVV10": {"moments_and_shares": "within VASP's atomic spheres", "nearest_atoms_of_the_replaced_atom_Å": {"Se": [2.64, 2.64, 2.64, 2.65]}, "by_charge": {"+1": {"no_atom_moved_in_this_functional": true, "nearest_atoms_Å": {"Se": [2.82, 2.82, 2.83, 2.96, 3.4]}, "guest_off_its_site_Å": 0.65, "largest_move_of_a_host_atom_Å": 0.35, "the_cell's_moment_μB": 1, "moment_on_the_guest_μB": 0.97, "highest_filled_orbital": {"eV": 0.61, "percent_on_the_guest": 96}, "lowest_empty_orbital": {"percent_on_the_guest": 100}}}}, "HSE06": {"moments_and_shares": "Hirshfeld's and Voronoi's, in our DFT code", "nearest_atoms_of_the_replaced_atom_Å": {"Se": [2.64, 2.64, 2.64, 2.65]}, "by_charge": {"+1": {"is_settled": false, "nearest_atoms_Å": {"Se": [2.83, 2.83, 2.83, 2.97, 3.42]}, "guest_off_its_site_Å": 0.63, "largest_move_of_a_host_atom_Å": 0.35, "the_cell's_moment_μB": 1, "moment_on_the_guest_μB": 1.02, "highest_filled_orbital": {"eV": -0.25, "percent_on_the_guest": 1}, "lowest_empty_orbital": {"eV": 2.61, "percent_on_the_guest": 4}}}}, "DD-RSH-CAM": {"moments_and_shares": "Hirshfeld's and Voronoi's, in our DFT code", "nearest_atoms_of_the_replaced_atom_Å": {"Se": [2.64, 2.64, 2.64, 2.65]}, "by_charge": {"+1": {"is_settled": false, "nearest_atoms_Å": {"Se": [2.82, 2.83, 2.84, 2.95, 3.42]}, "guest_off_its_site_Å": 0.61, "largest_move_of_a_host_atom_Å": 0.36, "the_cell's_moment_μB": 1, "moment_on_the_guest_μB": 1.01, "highest_filled_orbital": {"eV": -0.25, "percent_on_the_guest": 1}, "lowest_empty_orbital": {"eV": 3.14, "percent_on_the_guest": 3}}}}}, "structure": {"host": {"relaxed_in": "r²SCAN+rVV10", "relaxed_by": "our DFT code", "cell": {"a": 4.316, "c": 7.043}, "sites": [["Cd", "2b", "1/3", "2/3", 0], ["Se", "2b", "1/3", "2/3", 0.3757]], "starting_structure": "a measured one from the Crystallography Open Database"}, "defect_in_r²SCAN+rVV10": {"supercell_vectors_Å": [[8.633, 0.0, -7.043], [-4.316, 7.476, -7.043], [4.316, 7.476, 7.043]], "the_16_nearest_atoms_from_the_guest_by_charge_Å": {"+1": [["Se", -0.01, 2.81, -0.24], ["Se", 2.43, -1.42, -0.23], ["Se", -2.44, -1.42, -0.25], ["Se", 0.01, 0.01, 2.96], ["Se", 0.01, 0.01, -3.4], ["Cd", -2.28, -1.31, -2.89], ["Cd", 2.3, -1.33, -2.88], ["Cd", 0.01, 2.66, -2.89], ["Cd", 2.26, 3.83, 0.68], ["Cd", -4.46, 0.02, 0.67], ["Cd", 2.18, -3.89, 0.68], ["Cd", -2.28, 3.86, 0.67], ["Cd", 4.49, 0.0, 0.68], ["Cd", -2.24, -3.9, 0.67], ["Cd", -2.08, -1.22, 4.05], ["Cd", 2.11, -1.21, 4.06]]}}}, "notes": {"on all the methods": ["Charges from +2 to −2 were calculated, in a supercell of 48 atoms whose images lie 11.1 Å apart. There, at one mean-value k-point, away from Γ, VASP relaxed 53 defect structures with PBEsol, and then, with r²SCAN+rVV10, the best at each charge that the defect held. A relaxation stops, often at its first step in the second functional, once it is predicted to gain under 4 meV more in the first or 8 meV in the second (16 after its first step), and that gain is counted. One that runs out of steps may have up to 50 meV left. The size correction (after Kumagai and Oba) uses a static permittivity of 9.4 to 10.0 by axis. Of the structures in PBEsol, 24 began from random distortions, at charges of +2 and +1. Where PBEsol left other forms near the best there, the lowest few were relaxed in r²SCAN+rVV10 too. Last, four in PBEsol began from the best structure of a nearby charge. That stage, with its finds carried to nearby charges, lowered the first supercell's own state by 0.07 eV at +1. Since the first supercell's size can decide between close structures, one more of them, at a charge of +1, was relaxed in r²SCAN+rVV10 in a larger one too. No clearly lower state came of that.", "Only the nearest neighbours are listed, so longer bonds may be left out.", "Every value leaves out spin–orbit coupling, which in r²SCAN+rVV10 narrows the host's gap by 0.12 eV (11%).", "The host was relaxed with its symmetry kept. On a coarser k-mesh that both codes took, VASP's gap with the supercell's PAW files differs from our DFT code's in HSE06 by −0.005 eV (−0.3%), and in DD-RSH-CAM by +0.011 eV (+0.5%).", "DD-RSH-CAM's share of exact exchange comes from the electronic permittivity in r²SCAN, and wasn't made self-consistent. Fitted to the screening in the random-phase approximation on r²SCAN's bands, its inverse range is 1.19 Å⁻¹.", "The search can still miss a lower structure. In 91 settled defects of a random sample, twelve further random starting structures at each charge that they held lowered the least energy at some Fermi level by over 0.1 eV in 11, in r²SCAN's first supercell. The median of those falls was 0.4 eV (17% of the gap), and the largest 1.9 eV. Counting unstable charges too, 27 of 424 states fell by over 0.1 eV. This record's values include no such further random structures.", "At a charge of +1, the stage with random starts replaced the search's earlier state, for a gain of under 0.5 eV. That earlier state may not have gone on to any larger supercell or hybrid, where it could be the lower. ", "To scale any error here, 0.1 eV is 6.3% of this crystal's gap in HSE06. The tests and other runs of ours that the methods' notes cite mostly used earlier builds of the programs."], "on r²SCAN+rVV10": ["Aligned by the mean electrostatic potential, HSE06's valence-band top lies 0.29 eV below r²SCAN+rVV10's, and its conduction-band bottom 0.22 eV above r²SCAN+rVV10's, whose gap is 1.07 eV with the supercell's settings. Unless it is said below, a deep level stays put while those edges move, so its depth changes by that edge's shift.", "With r²SCAN+rVV10, VASP also relaxed the states that are stable or nearly so in a larger supercell, of 96 atoms whose images lie 14.1 Å apart, and corrected them likewise. That changed their energies by +0.19 eV at +2 and +0.15 eV at +1. In that cell they and the perfect crystal were last relaxed with four k-points in place of one, which by itself changed their energies by up to 0.06 eV. The results include those changes, while the structures are the first cell's. Any other charge takes the change of the nearest one that was repeated. Counting from the valence-band top, the first cell alone gave (+1/0) not settled. A still larger cell might move the formation energy by up to as much again, either way.", "The level (+1/0) isn't given: a further electron may well be held like the one before it, but this method can't show how deeply. It isn't known whether the defect can turn negative.", "At a charge of +1, with one unpaired electron and 97% of the atoms' spin on one Ce, it has 5 Se at 2.82 to 3.40 Å, where Cd had 4 Se at 2.64 Å, and lies 0.6 Å off the site.", "Where Ce has a partly filled d or f shell, its levels are less sure, since r²SCAN misplaces such a shell. Spin–orbit coupling is left out, though it is strong in the f shell of Ce.", "These further numbers aren't settled. By r²SCAN+rVV10's own states, at +2, +1 and 0, (+1/0) lies 0.86 eV inside the conduction band. A carrier in a wide orbital is counted from its band edge there, and moves with it from r²SCAN to HSE06. The energy of so spread an electron depends on the cell. At its one k-point, the perfect crystal's lowest empty level lies 1.08 eV above the conduction-band bottom.", "These numbers aren't settled, and are only for information. With the Fermi level at the valence-band top, the formation energy came out at −1.92 eV or less at a charge of 0. A bound isn't a run's energy, but that of the next charge with a weakly bound carrier added.", "The formation energies count from the elements at 0 K, and not from a real growth, since a compound that limits that is held out so that predictions can be checked on it. So they don't tell how readily the defect forms, and may be below zero."], "on HSE06": ["Our DFT code then relaxed the perfect cell and four of the defect's structures in HSE06, on the same lattice but without dispersion forces. The perfect cell's atoms hardly moved. The valence-band top and the gap of 1.58 eV are HSE06's by our DFT code for the crystal's own cell, whose atoms were relaxed likewise, but on a k-mesh and with its symmetry kept. That hardly changed the gap.", "At each structure's end our DFT code searched for a lower electronic state, with the net spin free. The atoms were held in that search, so it can miss a state that is lower only once they have moved. At a charge of 0 it found a state 1.12 eV lower, with a net moment of 2.0 μB, which isn't counted, since a carrier is in a band or a wide orbital there, which gains too much by exchange with itself in so small a cell.", "With r²SCAN+rVV10, VASP also relaxed the states that are stable or nearly so in a larger supercell, of 96 atoms whose images lie 14.1 Å apart, and corrected them likewise. That changed their energies by +0.19 eV at +2 and +0.15 eV at +1. In that cell they and the perfect crystal were last relaxed with four k-points in place of one, which by itself changed their energies by up to 0.06 eV. HSE06 wasn't run in that cell, and its energies at those charges are given the same changes. Any other charge takes the change of the nearest one that was repeated.", "As the Fermi level rises through the gap, the defect's charge goes from +1 to 0. (+1/0) isn't settled: at a charge of 0, a further electron may well be held like the one before it, but this method can't show by how much. It isn't known whether the defect can turn negative.", "Counting from the valence-band top, the study from r²SCAN+rVV10's energies, in the same gap, has (+1/0) not settled.", "At a charge of +1, with one unpaired electron and 99% of the atoms' spin on one Ce, it has 5 Se at 2.83 to 3.42 Å, where Cd had 4 Se at 2.64 Å, and lies 0.6 Å off the site.", "The defect's own relaxation in HSE06 gained 0.03 eV at +2, 0.01 eV at +1 and 0.01 eV at 0.", "Where Ce has a partly filled d or f shell, its levels are less sure, since its starting structures and spins come from semilocal functionals, and a hybrid too can misplace such a shell. Spin–orbit coupling is left out, though it is strong in the f shell of Ce.", "These further numbers aren't settled. Another state at a charge of 0 isn't counted, since some of the charge is in a band. If it is counted, then by HSE06's own states, at +2, +1 and 0, (+1/0) lies 0.84 eV inside the conduction band. The energy of so spread an electron depends on the cell. At its one k-point, the perfect crystal's lowest empty level lies 1.09 eV above the conduction-band bottom, and the electron gains up to 0.10 eV by exchange with itself."], "on DD-RSH-CAM": ["Our DFT code then relaxed the perfect cell and four of the defect's structures in DD-RSH-CAM, on the same lattice but without dispersion forces. The perfect cell's atoms hardly moved. The valence-band top and the gap of 2.10 eV are DD-RSH-CAM's by our DFT code for the crystal's own cell, whose atoms were relaxed likewise, but on a k-mesh and with its symmetry kept. That hardly changed the gap. DD-RSH-CAM's share of exact exchange falls from 100% at short range to 16% at long range, which is the inverse of the crystal's electronic permittivity, and is half way between at 0.4 Å.", "At each structure's end our DFT code searched for a lower electronic state, with the net spin free. The atoms were held in that search, so it can miss a state that is lower only once they have moved. At a charge of 0 it found a state 2.30 eV lower, with a net moment of 2.0 μB, which isn't counted, since a carrier is in a band or a wide orbital there, which gains too much by exchange with itself in so small a cell.", "With r²SCAN+rVV10, VASP also relaxed the states that are stable or nearly so in a larger supercell, of 96 atoms whose images lie 14.1 Å apart, and corrected them likewise. That changed their energies by +0.19 eV at +2 and +0.15 eV at +1. In that cell they and the perfect crystal were last relaxed with four k-points in place of one, which by itself changed their energies by up to 0.06 eV. DD-RSH-CAM wasn't run in that cell, and its energies at those charges are given the same changes. Any other charge takes the change of the nearest one that was repeated.", "As the Fermi level rises through the gap, the defect's charge goes from +1 to 0. (+1/0) isn't settled: at a charge of 0, a further electron may well be held like the one before it, but this method can't show by how much. It isn't known whether the defect can turn negative.", "Counting from the valence-band top, the study from r²SCAN+rVV10's energies, in HSE06's gap of 1.6 eV, has (+1/0) not settled.", "At a charge of +1, with one unpaired electron and 99% of the atoms' spin on one Ce, it has 5 Se at 2.82 to 3.42 Å, where Cd had 4 Se at 2.64 Å, and lies 0.6 Å off the site.", "The defect's own relaxation in DD-RSH-CAM gained 0.08 eV at +2, 0.01 eV at +1 and 0.03 eV at 0.", "Where Ce has a partly filled d or f shell, its levels are less sure, since its starting structures and spins come from semilocal functionals, and a hybrid too can misplace such a shell. Spin–orbit coupling is left out, though it is strong in the f shell of Ce.", "These further numbers aren't settled. Another state at a charge of 0 isn't counted, since some of the charge is in a band. If it is counted, then by DD-RSH-CAM's own states, at +2, +1 and 0, (+1/0) lies 0.69 eV inside the conduction band. The energy of so spread an electron depends on the cell. At its one k-point, the perfect crystal's lowest empty level lies 1.10 eV above the conduction-band bottom, and the electron gains up to 0.26 eV by exchange with itself."]}, "run_times": ["HSE06 single point, with a search for lower states, in our DFT code (48 atoms): 189 s on 8 vCPUs (AMD EPYC).", "HSE06 relaxation, with a search for lower states, in our DFT code, 5 runs (48 atoms): 92 to 2,114 s each on 8 vCPUs (AMD EPYC).", "HSE06 band edges of the host in our DFT code (4 atoms): 6 s on 16 vCPUs (AMD EPYC).", "HSE06 relaxation of the host's own cell in our DFT code (4 atoms): 55 s on 8 vCPUs (Intel Xeon).", "DD-RSH-CAM single point, with a search for lower states, in our DFT code (48 atoms): 236 s on 8 vCPUs (AMD EPYC).", "DD-RSH-CAM relaxation, with a search for lower states, in our DFT code, 5 runs (48 atoms): 107 to 5,166 s each on 8 vCPUs (AMD EPYC).", "DD-RSH-CAM band edges of the host in our DFT code (4 atoms): 9 s on 16 vCPUs (AMD EPYC).", "DD-RSH-CAM relaxation of the host's own cell in our DFT code (4 atoms): 51 s on 8 vCPUs (Intel Xeon).", "HSE06 single point of a reference in our DFT code, 2 runs (1 to 2 atoms): 15 to 17 s each on 8 vCPUs (AMD EPYC).", "r²SCAN+rVV10 single point, with a search for lower states, in our DFT code, 2 runs (48 atoms): 43 to 590 s each on 8 vCPUs (AMD EPYC, AMD EPYC 9755).", "r²SCAN+rVV10 single point of a reference in our DFT code, 2 runs (1 to 2 atoms): 4 s each on 8 vCPUs (AMD EPYC)."]}